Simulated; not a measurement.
{"formula": "Rb3InI4", "space_group": "Cmmm", "property": "refractive index and optical absorption", "method": {"name": "r²SCAN+rVV10 by independent particles, moved to HSE06's gap, without excitons, local fields, phonons or spin–orbit coupling", "program": "dft", "known_error": "In our tests on 54 crystals with direct gaps over 1.2 eV, it missed the refractive index measured below the gap by 3% on average, while Abbe numbers were about a quarter too high, and absorption near the edge was often only half the measured."}, "notes": ["If p, d or f levels of I form a band edge, spin–orbit coupling mixes them, which can shrink the spread between polarisations.", "The onsets share the error of HSE06's gap. In our tests on 31 oxides and halides of Zn, Cd, Ga, In, Ge, Sn or Sb, HSE06's gap was nearly always narrower than the measured one, by 0.55 eV on average.", "Coordinates of k are in the reciprocal axes of the conventional cell.", "The remaining notes are on the crystal's structure and ground state.", "The gap of a halide in r²SCAN+rVV10 is typically 25 to 35% too narrow, by our tests."], "caution": "Some of these results are doubtful; see the notes after them.", "structure": {"cell": {"a": 10.195, "b": 14.412, "c": 5.097}, "sites": [["Rb", "2a", 0, 0, 0], ["Rb", "4f", 0.25, 0.25, 0.5], ["In", "2b", 0.5, 0, 0], ["I", "4h", 0.2593, 0, 0.5], ["I", "4i", 0, 0.2551, 0]], "relaxed_in": "r²SCAN+rVV10", "starting_structure": "a calculated one from the Alexandria database"}, "values": {"refractive_index_at_long_wavelengths": 1.88, "electronic_permittivity": 3.53, "refractive_index_at_589_nm": 1.95, "refractive_index_at_589_nm_by_polarisation": {"along a": 1.95, "along b": 1.96, "along c": 1.96}, "birefringence_at_long_wavelengths": 0.008, "birefringence_at_589_nm": 0.009, "abbe_number": 15, "onset_of_direct_absorption_at_1_per_μm_eV": 3.72, "onset_above_band_gap_eV": 0.04, "onset_of_direct_absorption_at_10_per_μm_eV": 4.13, "direct_absorption_at_589_nm_per_μm": 0, "efficiency_of_an_ideal_solar_cell_0.5_μm_thick_by_direct_absorption_percent": 0.5}, "ground_state": {"method": "r²SCAN+rVV10", "program": "dft", "energy_above_hull_meV_per_atom": 24, "magnetic_order": "none"}, "notes_on_the_results": {"notes": ["Every transition is moved up by 0.43 eV, which makes the least direct gap 3.70 eV, as in HSE06. The band gap in HSE06 is 3.68 eV, and without phonons nothing is absorbed between the two.", "The transition across r²SCAN+rVV10's least direct gap, at the zone-boundary point k = (0.5, 0.5, 0), is allowed: its Kane energy 2|p|²/m is 1.33 eV, as a mean over polarisations (3.2 along a, 0.80 along b and 0.00 along c).", "Some polarisation reaches 1 per μm at 3.70 eV, and at 4.03 eV all of them do, a spread of 0.33 eV. By axis, it is first reached at 3.70 eV along a, 3.75 eV along b and 4.03 eV along c.", "Up to 11 eV, the mean ε₂, smoothed by 0.1 eV, has peaks of 3.6 at 4.6 eV, 5.9 at 5.7 eV and 3.7 at 7.6 eV.", "Spin–orbit coupling, which is left out, narrows the least direct gap by 0.11 eV, and may move the onsets by as much."]}, "run_times": {"this_property": ["HSE06 single point with band energies (8 atoms, 16 k-points, bands at 3 k-points): 30 s on 16 vCPUs (Intel Xeon).", "r²SCAN+rVV10 single point with independent-particle optics (8 atoms, 54 k-points, 116 bands, k·p interpolation between the k-points): 57 s on 4 vCPUs (Intel Xeon).", "r²SCAN+rVV10 single point with independent-particle optics (8 atoms, 54 k-points, 1 k-point for the optics, 24 empty bands): 23 s on 4 vCPUs (Intel Xeon).", "Together these used 13 vCPU-minutes."]}}